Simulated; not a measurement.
{"formula": "BaGd2CuO5", "space_group": "Pnma", "property": "magnetic ground state among collinear orders", "method": {"name": "r²SCAN", "program": "dft", "known_error": "On compounds whose moments are Gd's in our tests, it told rightly whether a magnet has a net moment or is an antiferromagnet in 74 of 88, and gave a net moment to 14 of the 68 antiferromagnets. Its competing phases and elements may have used any of our builds. Put on one zero, their energies agreed within 0.13 meV per atom in nine of ten, but about one magnetic run in fifty ended in another state."}, "notes": ["The moments are spins alone, and a site's is that within a sphere whose radius is about 0.4 of its atom's shortest bond.", "A label such as Gd1 counts that element's sites, in the structure's order."], "caution": "Some of these results are doubtful; see the notes after them.", "structure": {"cell": {"a": 12.281, "b": 5.721, "c": 7.239}, "sites": [["Ba", "4c", 0.0944, 0.25, 0.0683], ["Gd", "4c", 0.212, 0.25, 0.6134], ["Gd", "4c", 0.4258, 0.25, 0.8953], ["Cu", "4c", 0.3393, 0.25, 0.2829], ["O", "4c", 0.401, 0.25, 0.5781], ["O", "8d", 0.0673, 0.5098, 0.6674], ["O", "8d", 0.2279, 0.0072, 0.3513]], "relaxed_in": "r²SCAN", "starting_structure": "a calculated one from the Materials Project"}, "values": {"magnetic_order": "antiferromagnetic", "kind_of_order_is_decided_in_this_method": true, "net_moment_μB_per_formula_unit": 0.0, "site_moments_μB": {"Gd1": [6.86, -6.86], "Gd2": [6.86, -6.86], "Cu": [0.62, -0.62], "O2": [0.09, -0.09], "O3": [0.1, -0.1]}, "list_of_orders": [{"order": "the ground state's order (spins opposed in none of the Cu–Cu pairs at 5.11 Å, all at 5.80 Å and all of the Gd1–Gd2 pairs at 3.33 Å)", "energy_meV_per_magnetic_atom": -8.4}, {"order": "spins opposed in none of the Cu–Cu pairs at 5.11 Å, all at 5.80 Å and half of the Gd1–Gd2 pairs at 3.33 Å", "energy_meV_per_magnetic_atom": -8.2}, {"order": "spins opposed in none of the Cu–Cu pairs at 5.11 Å, all at 5.80 Å and none of the Gd1–Gd2 pairs at 3.33 Å", "energy_meV_per_magnetic_atom": -8.1}, {"order": "spins opposed in all of the Cu–Cu pairs at 5.11 Å, none at 5.80 Å and none of the Gd1–Gd2 pairs at 3.33 Å", "energy_meV_per_magnetic_atom": -6.5}, {"order": "Cu opposed to Gd", "energy_meV_per_magnetic_atom": -3.5}, {"order": "parallel spins", "energy_meV_per_magnetic_atom": 0}]}, "ground_state": {"method": "r²SCAN", "program": "dft", "energy_above_hull_meV_per_atom": 0}, "notes_on_the_results": {"notes": ["By their coarse meshes of k-points, the list's energies can be several meV off.", "Cu spins are parallel out to 5.72 Å, and opposed in all of the Cu–Cu pairs at 5.80 Å and in all at 6.16 Å. Gd spins are opposed in all of the Gd1–Gd2 pairs at 3.33 Å and in none at 3.51 Å.", "This is the lowest state found from 66 collinear starts. The list's distances and energies, per Gd or Cu atom, are from rougher runs with fewer k-points, on the structure relaxed from parallel spins. With the full k-points, and relaxed only where that promised a gain, this state lies 8.4 meV per Gd or Cu atom below parallel spins. Relaxing this order promised next to no gain, so its structure is the one to which the parallel start relaxed. In rougher runs, whose k-points may differ, another magnetic order lies only 2.0 meV per Gd or Cu atom above the one that is given, and has a gap in r²SCAN that is about 0.6 eV narrower. The list leaves out further states, from −7.9 up.", "Without a U, the gap in r²SCAN of a compound with moments on an open d shell can be several times too narrow."]}}